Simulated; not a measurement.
{"formula": "Zr3Pd2Ga4", "space_group": "C2/m", "property": "electric field gradients and quadrupole couplings", "method": {"name": "r²SCAN", "program": "our DFT code", "known_error": "In our tests on 74 crystals, 83 quadrupole couplings of various elements lay typically 10% from the measured ones, and within 25% four times in five, though small ones can be far off."}, "notes": ["The gradients are for atoms at rest. Vzz is the tensor's principal value of largest size. A coupling is the size of eQVzz/h, for the isotope's tabulated quadrupole moment Q (Stone, IAEA, INDC(NDS)-0833, 2021). A site's number counts its element's sites in the structure's order.", "The gradient at Pd is what is left of large parts that cancel. In our repeats of gradients over 0.3 × 10²¹ V/m² that passed our other checks, our DFT code's and VASP's sizes differed by over a quarter at 3 of 36 sites of Pd and 12 of 55 of Pt."], "caution": "Some of these results are doubtful; see the notes after them.", "values": {"sites": {"Zr1": {"Vzz_1e21_V_per_m2": 9.13, "asymmetry": 0.95, "isotope": "91Zr", "quadrupole_coupling_size_MHz": 38.8, "highest_NQR_line_MHz": 10.4}, "Zr2": {"Vzz_1e21_V_per_m2": -8.73, "asymmetry": 0.51, "isotope": "91Zr", "quadrupole_coupling_size_MHz": 37.1, "highest_NQR_line_MHz": 10.7}, "Pd": {"Vzz_1e21_V_per_m2": 5.02, "asymmetry": 0.18, "isotope": "105Pd", "quadrupole_coupling_size_MHz": 80.1, "highest_NQR_line_MHz": 23.9}, "Ga1": {"Vzz_1e21_V_per_m2": 8.04, "asymmetry": 0.77, "Vzz_axis": "towards a neighbouring Pd", "isotope": "69Ga", "quadrupole_coupling_size_MHz": 33.3, "highest_NQR_line_MHz": 18.2}, "Ga2": {"Vzz_1e21_V_per_m2": -5.92, "asymmetry": 0.76, "Vzz_axis": "towards a neighbouring Pd", "isotope": "69Ga", "quadrupole_coupling_size_MHz": 24.5, "highest_NQR_line_MHz": 13.4}}}, "structure": {"cell": {"a": 9.766, "b": 4.409, "c": 8.31, "beta": 119.09}, "sites": [["Zr", "2a", 0, 0, 0], ["Zr", "4i", 0.339, 0, 0.3262], ["Pd", "4i", 0.3877, 0, 0.7227], ["Ga", "4i", 0.0823, 0, 0.4131], ["Ga", "4i", 0.2987, 0, 0.9631]], "relaxed_in": "r²SCAN", "starting_structure": "a calculated one from the Alexandria database"}, "ground_state": {"method": "r²SCAN", "program": "our DFT code", "energy_above_hull_meV_per_atom": 50, "magnetic_order": "none"}, "notes_on_the_results": {"notes": ["By Löwdin's projections, Ga1's p orbital along the axis of Vzz holds 0.72 electrons, and the two across it 0.87 each on average; Ga2's p orbital along the axis of Vzz holds 0.89 electrons, and the two across it 0.77 each on average. These counts move charge from anions to cations, so they compare only between sites with like neighbours, and to about 0.03 electron. In our tests an imbalance of under 0.2 electron followed the gradient poorly.", "At Zr1, Zr2 and Pd, a coarser mesh of k-points may change the gradient by up to a quarter, or by 0.04 × 10²¹ V/m² where it is small.", "Where the asymmetry is near 1, Vzz's sign and axis say little."]}, "run_times": {"this_property": ["Our DFT code, r²SCAN single point with electric field gradients, 2 runs (9 atoms): 20 s (1,344 k-points) and 41 s (3,000 k-points) on 16 vCPUs (AMD EPYC).", "Our DFT code, r²SCAN single point (9 atoms, 576 k-points): 18 s on 16 vCPUs (AMD EPYC).", "Together these used 21 vCPU-minutes."]}}